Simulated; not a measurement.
{"formula": "LiYbW2O8", "space_group": "P2/c", "property": "refractive index and optical absorption", "method": {"name": "r²SCAN by independent particles, moved to HSE06's gap, without excitons, local fields, phonons or spin–orbit coupling", "program": "dft", "known_error": "We have no test on compounds of ytterbium, and in our tests on 54 other crystals with direct gaps over 1.2 eV, it missed the refractive index measured below the gap by 3% on average."}, "notes": ["Spin–orbit coupling, which is left out, splits a partly filled f shell, and may change the gap and this spectrum markedly.", "The onsets share the error of HSE06's gap. We have no test on such magnets, and in our tests on 44 magnetic insulators of 3d metals HSE06 missed the measured gap by 0.7 eV on average.", "The remaining notes are on the crystal's structure and ground state.", "r²SCAN binds trivalent Yb too weakly, by about 0.6 eV for each Yb atom beyond its usual error, and divalent YbCl₂ by 0.4, in our tests against measurement. It also puts Yb's filled 4f levels too high, which narrows the gap of a compound of divalent Yb or closes it.", "Beside the open 4f shell of trivalent Ce, Eu or Yb, the gap in r²SCAN usually opens at the 4f levels, and was 4 to 8 times too narrow in our tests on five oxides.", "With spin–orbit coupling a gap in r²SCAN is usually too narrow, so it needn't be nearer the real one than the gap without.", "r²SCAN can choose the wrong magnetic order, or give one to a crystal that really has none."], "caution": "Some of these results are doubtful; see the notes after them.", "structure": {"cell": {"a": 4.964, "b": 5.864, "c": 10.837, "beta": 114.72}, "sites": [["Li", "2e", 0, 0.2309, 0.25], ["Yb", "2f", 0.5, 0.8161, 0.25], ["W", "4g", 0.2654, 0.32, 0.0159], ["O", "4g", 0.1552, 0.3935, 0.5976], ["O", "4g", 0.2266, 0.1261, 0.1336], ["O", "4g", 0.2822, 0.1356, 0.8877], ["O", "4g", 0.3466, 0.4071, 0.3881]], "relaxed_in": "r²SCAN", "starting_structure": "a calculated one from the Materials Project"}, "values": {"refractive_index_at_long_wavelengths": 1.94, "electronic_permittivity": 3.75, "refractive_index_at_589_nm": 1.96, "refractive_index_at_589_nm_by_polarisation": {"at 3° from b": 1.92, "nearly perpendicular to the bc plane": 1.95, "at 4° from c": 2.01}, "birefringence_at_long_wavelengths": 0.084, "birefringence_at_589_nm": 0.089, "abbe_number": 55, "onset_of_direct_absorption_at_1_per_μm_eV": 4.68, "onset_above_band_gap_eV": 0.05, "onset_of_direct_absorption_at_10_per_μm_eV": 7.78, "direct_absorption_at_589_nm_per_μm": 0, "efficiency_of_an_ideal_solar_cell_0.5_μm_thick_by_direct_absorption_percent": 0.0}, "ground_state": {"method": "r²SCAN", "program": "dft", "energy_above_hull_meV_per_atom": 0, "magnetic_order": "antiferromagnetic", "kind_of_order_is_decided_in_this_method": false}, "notes_on_the_results": {"notes": ["The shift to HSE06's gap, of 3.68 eV, is probably set by d or f levels. It would then be false for the other transitions, and this spectrum far from the real one.", "Every transition is moved up by 3.68 eV, which makes the least direct gap 4.64 eV, as in HSE06. That is also its band gap, to within 0.02 eV.", "The transition across r²SCAN's least direct gap is forbidden or nearly so: its Kane energy 2|p|²/m is under 0.01 eV. No transition at that point up to 3.0 eV higher has a mean Kane energy of 1 eV.", "Some polarisation reaches 1 per μm at 4.66 eV, and at 5.08 eV all of them do, a spread of 0.43 eV. The first polarisation lies at 56° from b and the last at 18° from a, 54° apart. In between, the strongest absorption falls back to 1.1 per μm, at 4.90 eV.", "Up to 12 eV, the mean ε₂, smoothed, has peaks of 0.43 at 5.5 eV and 7.1 at 9.3 eV.", "The shift exceeds the gap that it corrects, so the strength of the absorption near the edge is uncertain. Where that absorption is strong, the index is uncertain too, even at long wavelengths. In a magnet one shift for all transitions is crude, and those within an ion's own shell, which colour many such crystals, are missing. Its magnetic order, with its orbitals, has less symmetry than the given structure, and so adds to any difference between polarisations. Domains, or warmth, would average that part out. If p, d or f levels of W form a band edge, spin–orbit coupling mixes them, which can brighten a weak or forbidden transition, though not one that parity forbids, and can shrink the spread between polarisations. r²SCAN misplaces the f levels of Yb, so the transitions from or to them are unreliable.", "The remaining notes are on the crystal's structure and ground state.", "The magnetic order is undecided, since the states that were compared may fill their orbitals differently.", "In its magnetic order, a distortion strains the crystal by up to 0.6% and shifts atoms by up to 0.03 Å, which is averaged out in the structure that is given.", "The ground state's band edges weren't searched for again with spin–orbit coupling, so its gap with that may be too wide."]}, "run_times": {"this_property": ["HSE06 single point with band energies (48 atoms, 20 k-points, bands at 8 k-points, spin-polarised): 58 min on 32 vCPUs (AMD EPYC).", "r²SCAN single point with independent-particle optics, 2 runs (48 atoms, 64 k-points, spin-polarised): 4.1 min (1 k-point for the optics, 120 empty bands) and 1.8 h (190 empty bands) on 16 vCPUs (AMD EPYC).", "Together these used 61 vCPU-hours."]}}